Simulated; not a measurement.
{"step": "Cu(cod)* → Cu(cyclo[CH2CH2CHCHCH2CHCHCH])* + H*", "abbreviations": {"cod": "1,5-cyclooctadiene, C8H12"}, "face": "θ-CuAl₂(101)", "about": "Part of a network of reactions for the thermal atomic layer deposition of CuAl2 on itself. The slab was cut from the crystal at rev-vdW-DF2's lattice (a = 6.044, c = 4.870 Å), and is 6.3 Å thick, with its lowest 42% of atoms held and Al and Cu outermost. In rev-vdW-DF2 its surface energy is 20% above that of the lowest face that was tried, (001), at chemical potentials midway between those of the film's equilibria with its two neighbouring solids. In rev-vdW-DF2's tests of this slab with Cl, CO and an adatom, a finer k-mesh than the energies' moved an energy of adsorption by up to 0.03 eV (2.5%), a wider cell (where the site was the same) by 0.01 eV (1.1%), and more held layers by 0.11 eV (10.4%), where the percentages are of those energies' mean size. By rev-vdW-DF2's static energies this ending would take up more Al even at the film's Al-poor limit, so a lone fragment here binds to a face that would probably be partly covered. The film is taken to be this form of the crystal, though it may grow in another, or be amorphous.", "method": "Plane-wave PAW DFT in our DFT code. rev-vdW-DF2 made the structures and vibrations, from starts that learned potentials proposed, and r²SCAN+rVV10, optB88-vdW and RPBE are single points on those structures. optB88-vdW is close kin to rev-vdW-DF2, so their agreement shows little, and RPBE has no dispersion, so it binds large fragments too weakly. A star marks what is adsorbed. Each fragment is alone in its cell on a clean face, where a film that grows is crowded and rough. Energies are electronic, with no zero-point energy unless they say so. The slab is Al48Cu24, with its lowest 30 atoms held, in a cell of 1.41 nm² by 25 Å, with a dipole correction. Its k-mesh is 2×2 shifted for structures and 3×3 shifted for energies, which are extrapolated from a Gaussian smearing of 0.2 eV. Each energy had a search for lower electronic states. rev-vdW-DF2's also tested for a magnet, and the other methods have spin only where it found one. Wavenumbers are with the slab held still, so by the reduced mass the stretch of a bond to one of its atoms is too low, by up to about half where that atom is much the lighter. Reactants and products are each at their lowest found, and apart, from runs that aren't among those timed here. Atoms count as bonded within 1.22 times the sum of their covalent radii plus 0.1 Å, and hollows of different stacking aren't told apart.", "search": "The learned potential PET-MAD began 18 scans and 40 guesses with the bonds half made, and refined the lowest, which it also tried at 24 other places. Another learned potential climbed from 32 copies of the lowest tops. DFT tried 4 of the lowest paths, and a lower one may exist. Moves between sites and conformers are taken to be faster than the step. One calculator jumped between all these structures, which is the likely cause of any warning on its trajectory's energy.", "known_errors": ["Against 15 barriers of small molecules on Ru, Rh, Ir and NiAl, derived from measurements (three are those of functionals that match molecular beams, one of them RPBE), the mean absolute error was 0.41 eV (46% of the mean size) in rev-vdW-DF2, 0.50 (55%) in r²SCAN+rVV10, 0.35 (39%) in optB88-vdW and 0.16 (18%) in RPBE. On average rev-vdW-DF2 put the 7 from the gas 0.56 eV (77%) too low, the 5 splittings on the surface 0.29 eV (31%) too low and the 3 recombinations 0.28 eV (22%) too high. In rev-vdW-DF2, 29 differences between them of over 0.2 eV (0.87 on average) were 58% off, and 86% had the right sign. So rev-vdW-DF2 missed our pass mark (0.2 eV and 25%, with differences under 50% off and 85% right in sign). RPBE met it. Trends between faces are barely tested. No measured case had a halogen, a precursor or a large ligand, or was on Mo or a silicide.", "In all 26 whole reactions that were checked against tabulated enthalpies (of metal halides, carbonyls and RuO₄), all four methods put the way from the gaseous precursor to the film too far uphill, by a mean 1.6 to 1.9 eV a molecule (47% to 57% of the mean size). Their spread doesn't show this error, and how it's shared among the steps is unknown.", "A random 162 steps were searched again on PET-MAD alone, about three times as hard and from another seed. In rev-vdW-DF2 its top was over 0.1 eV lower (about 14% of a typical barrier) in 24, and that much higher in 11. Only 10 of the lower ones were converged saddles that lead to the products, and those were at most 0.5 eV lower.", "As a test of the program alone, VASP made r²SCAN+rVV10 single points on the same structures for 1099 steps of smaller fragments without spin. Its barriers differed from our DFT code's by a mean 0.004 eV (0.6% of their mean size), and by at most 0.03."], "outcome": "The top is a saddle that was converged on DFT's forces, with a negative curvature along its mode. DFT relaxations from its two sides gave the structures before and after it. Those could stop at 0.05 eV/Å, so either may be a shelf and no true minimum.", "top_above_the_reactants_eV": {"rev-vdW-DF2": 0.9, "r²SCAN+rVV10": 0.88, "optB88-vdW": 0.98, "RPBE": 1.26, "range": "0.38 eV, 38% of their mean size (0.10 eV without RPBE)"}, "reaction_energy_eV": {"rev-vdW-DF2": 0.07, "r²SCAN+rVV10": -0.12, "optB88-vdW": 0.07, "RPBE": 0.27, "range": "0.39 eV, 294% of their mean size (0.19 eV without RPBE)", "signs": "differ"}, "rates": {"about": "By transition-state theory, at kT/h over the highest in free energy of the top and the two sides, with no tunnelling, diffusion or count of equivalent paths. Where two fragments meet, a constant is per site, and is to be multiplied by both coverages. The adsorbate's atoms vibrate harmonically on a rigid slab, with imaginary modes and those under 50 cm⁻¹ raised to that, which understates the entropy of what is loosely bound.", "°C": [200, 300, 400], "forward": {"rev-vdW-DF2_zero_point_change_to_the_top_eV": -0.2, "rev-vdW-DF2_prefactor_over_the_top_at_300_°C_per_s": "4.9e+11", "log10_rate_constant_per_s": {"rev-vdW-DF2": [4.1, 5.5, 6.5], "r²SCAN+rVV10": [4.4, 5.7, 6.7], "optB88-vdW": [3.4, 4.8, 5.9], "RPBE": [0.4, 2.4, 3.8], "range": [4.0, 3.3, 2.9], "range_without_RPBE": [1.0, 0.9, 0.8]}}, "backward": {"rev-vdW-DF2_zero_point_change_to_the_top_eV": -0.05, "rev-vdW-DF2_prefactor_over_the_top_at_300_°C_per_s": "1.8e+12", "log10_rate_constant_per_s": {"rev-vdW-DF2": [3.8, 5.3, 6.4], "r²SCAN+rVV10": [2.2, 3.9, 5.2], "optB88-vdW": [3.1, 4.7, 5.9], "RPBE": [2.3, 4.0, 5.3], "range": [1.6, 1.4, 1.2], "range_without_RPBE": [1.6, 1.4, 1.2]}}}, "in_rev-vdW-DF2": {"apart": {"Cu(cod)*": "Cu to 5 Al and 1 Cu", "Cu(cyclo[CH2CH2CHCHCH2CHCHCH])*": "Cu to 5 Al and 1 Cu; C to 1 Al", "H*": "H to 1 Al and 1 Cu"}, "along_the_path": {"before": {"eV_against_the_top_on_the_structures_mesh": -0.79, "parting_C16–H17_Å": 1.11, "bonded": "Cu to 5 Al and 1 Cu"}, "top": {"eV_against_the_top_on_the_structures_mesh": 0.0, "parting_C16–H17_Å": 1.66, "bonded": "Cu to 4 Al and 1 Cu; C to 1 Al; H to 1 Cu"}, "after": {"eV_against_the_top_on_the_structures_mesh": -0.63, "parting_C16–H17_Å": 3.23, "bonded": "Cu to 5 Al and 1 Cu; C to 1 Al; H to 1 Al and 1 Cu"}}, "at_the_top": {"bonds_to_the_slab_Å": {"Cu1–Al(s)": [2.47, 2.51, 2.62, 2.86], "Cu1–Cu(s)": [2.56], "C12–Al(s)": [2.14], "H17–Cu(s)": [1.62]}, "own_bonds_Å": {"Cu1–C2": 2.2, "Cu1–C4": 2.19, "C2–C4": 1.38, "C4–C6": 1.51, "C6–C9": 1.53, "C9–C12": 1.53, "C12–C14": 1.44, "C14–C16": 1.39, "C2–C19": 1.51, "C16–C19": 1.52}, "bader_charge_e": -1.22, "bader_charges_e": {"Cu1": -0.63, "C2": -0.11, "C4": -0.11, "C6": 0.06, "C9": 0.05, "C12": -0.49, "C14": -0.02, "C16": -0.06, "C19": 0.04}, "work_function_eV": {"clean": 4.6, "with_it": 3.89}, "d_band_centre_of_the_bonded_atoms_when_clean_eV": -3.3, "largest_move_of_a_slab_atom_Å": 0.45, "wavenumbers_cm-1": "431i 60 66 81 103 120 125 156 179 212 230 266 294 330 397 447 473 536 624 648 694 728 734 788 803 815 848 884 899 932 996 1010 1033 1046 1106 1157 1174 1201 1216 1236 1276 1302 1324 1344 1350 1373 1392 1404 1421 1435 1526 1547 2853 2858 2904 2914 2915 2922 2971 2996 3018 3030 3030", "structure_Å": "Cu1 0.00 0.00 0.53; C2 -0.88 0.47 2.50; H3 -1.80 -0.09 2.28; C4 0.27 -0.26 2.69; H5 0.19 -1.35 2.59; C6 1.47 0.26 3.44; H7 1.99 -0.61 3.88; H8 1.10 0.87 4.28; C9 2.52 1.07 2.68; H10 2.98 0.43 1.91; H11 3.32 1.31 3.40; C12 2.07 2.40 2.05; H13 2.99 2.98 1.83; C14 1.09 3.25 2.68; H15 1.38 4.31 2.72; C16 -0.27 3.07 2.87; H17 -0.58 3.43 1.28; H18 -0.78 3.96 3.27; C19 -1.17 1.86 2.99; H20 -1.38 1.75 4.08; H21 -2.15 2.17 2.56; Al(s) 0.35 -0.11 -1.91; Al(s) -1.65 1.42 -0.72; Cu(s) 2.39 -0.25 -0.35; Al(s) -1.97 -1.98 -0.06; Al(s) 1.33 2.20 0.05; Cu(s) -0.65 3.71 -0.31"}}, "run_times": ["a search for a fragment's poses with the learned potential PET-MAD (93 atoms): 812 s on 16 vCPUs (AMD EPYC).", "a search for a step's saddles with the learned potential PET-MAD (93 atoms): 777 s on 16 vCPUs (Intel Xeon).", "rev-vdW-DF2 search for a saddle and its ends in our DFT code, with the learned potential PET-MAD choosing the steps, 2 runs (93 atoms): 616 to 1,392 s each on 16 vCPUs (AMD EPYC, Intel Xeon).", "rev-vdW-DF2 relaxation of a slab in our DFT code (72 atoms): 53 s on 16 vCPUs (Intel Xeon).", "rev-vdW-DF2 single point on a slab in our DFT code, with a search for lower electronic states, 3 runs (72 to 93 atoms): 18 to 295 s each on 16 vCPUs (AMD EPYC, Intel Xeon).", "r²SCAN+rVV10 single point on a slab in our DFT code, with a search for lower electronic states, 2 runs (72 to 93 atoms): 141 to 322 s each on 16 vCPUs (AMD EPYC, Intel Xeon).", "optB88-vdW single point on a slab in our DFT code, with a search for lower electronic states, 2 runs (72 to 93 atoms): 32 to 69 s each on 16 vCPUs (Intel Xeon).", "RPBE single point on a slab in our DFT code, with a search for lower electronic states, 2 runs (72 to 93 atoms): 27 to 89 s each on 16 vCPUs (AMD EPYC, Intel Xeon).", "searches for saddles and their ends with a learned potential, and not DFT (93 atoms): 29 s on one shared H100.", "rev-vdW-DF2 force constants of an adsorbate by finite differences in our DFT code, 4 runs (93 atoms): 565 to 1,371 s each on 16 vCPUs (Intel Xeon)."]}